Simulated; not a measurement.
{"formula": "YGa", "space_group": "Cmcm", "property": "relaxed structure and ground state", "method": {"name": "r²SCAN+D4", "program": "dft", "in_general": "The crystal is relaxed with density functional theory in a plane-wave PAW code, using r²SCAN+D4, with spin. That is r²SCAN, a meta-GGA functional, with the D4 correction for dispersion forces. DFT starts from a learned potential's guess (PET-MAD or PET-OMat) where that lies near the starting structure, and from the starting structure too where the guess goes far. A few collinear magnetic orders are tried wherever a moment survives, and the relaxation keeps the starting symmetry unless such an order lowers it. All this is at 0 K, for perfectly ordered crystals, without zero-point energy, spin–orbit coupling or a Hubbard U. D4 adds an attraction between pairs of atoms, whose strength goes by their elements, their numbers of neighbours and their estimated charges, and a term for triples. For many elements the pairs' strength can change abruptly with the number of neighbours, which put steps of up to 40 meV per atom in the energies of their measured crystals as we scaled the cells. Such steps turned up with Be, Na, Mg, K, Ca, Cr, Mn, Fe, Co, Ni, Rb, Sr, Tc, Ru, Pd, In, Sn, Cs, Ba, Eu, Re, Os, Tl and Pb, though seldom with some of them. Smaller ones, of up to about 7 meV per atom, also turned up with some of the other elements, most often Mo and W."}, "caution": "Some of these results are doubtful; see the notes after them.", "structure": {"cell": {"a": 4.305, "b": 10.837, "c": 4.058}, "sites": [["Y", "4c", 0, 0.1396, 0.25], ["Ga", "4c", 0, 0.4261, 0.25]], "relaxed_in": "r²SCAN+D4", "starting_structure": "a measured one from the Crystallography Open Database", "before_relaxation": {"space_group": "Cmcm", "cell": {"a": 4.302, "b": 10.86, "c": 4.073}, "sites": [["Y", "4c", 0, 0.138, 0.25], ["Ga", "4c", 0, 0.417, 0.25]]}}, "values": {"volume_Å3_per_atom": 23.67, "density_g_per_cm3": 5.57, "formation_energy_eV_per_atom": -0.762, "band_gap_eV": 0.0, "magnetic_order": "ferromagnetic", "net_spin_moment_μB_per_formula_unit": 0.26, "largest_atomic_spin_moment_μB": 0.1}, "measured": ["Measured at an unlisted temperature: a = 4.302 Å, b = 10.860 Å and c = 4.073 Å (Schob and Parthé, Acta Crystallographica 19, 214, 1965; COD 2310244). The relaxed volume is 0.5% smaller. In the measured cell, the relaxed fractional coordinates put every atom within 0.10 Å of its measured place."], "notes_on_the_results": {"notes": ["Relaxed YGa: space group Cmcm, 4 atoms in the primitive cell, 23.67 Å³ per atom, 5.57 g/cm³", "Neighbours: Y has 7 Ga (4 at 3.04, 1 at 3.10 and 2 at 3.16 Å) and 6 Y (2 at 3.64 and 4 at 3.80 Å). Ga has 2 Ga at 2.59 Å (103° apart) and 7 Y (4 at 3.04, 1 at 3.10 and 2 at 3.16 Å).", "Formation energy: −0.762 eV per atom, from hcp Y (space group P6_3/mmc, ferromagnetic in r²SCAN+D4, unlike the real metal; the moments lower it by about 40 meV per atom) and α-Ga (space group Cmce).", "Magnetism: ferromagnetic, with a net moment of 0.26 μB per formula unit (μ₀M = 0.063 T). The moments within atomic spheres, whose radii are about 0.4 of each atom's shortest bond and so grow with it, are Y 0.10 μB. DFT often gives a metal weak moments that the real one lacks, so these may not be real.", "This is the lowest state found from seven collinear starts. On the structure relaxed from parallel spins, rougher runs with fewer k-points give the states these energies in meV per Y: parallel, 0; no moments, +12.4. With each relaxed and with the full k-points, the best other state lies 10.9 meV per Y higher.", "Band gap (r²SCAN+D4): none, so it is a metal. The density of states at the Fermi level, averaged over about 0.1 eV, is 0.53 per eV per atom. Its spin polarisation is 42%, in favour of the majority spin."]}, "run_times": {"this_calculation": ["r²SCAN+D4 single point, 9 runs: from 5 s (4 atoms, 120 k-points, spin-polarised) to 15 s (4 atoms, 320 k-points, spin-polarised, light settings) on 4 vCPUs, summing to 72 s.", "r²SCAN+D4 single point, 2 runs (8 atoms, spin-polarised, light settings): 7 s (256 k-points) and 10 s (192 k-points) on 16 vCPUs (AMD EPYC).", "r²SCAN+D4 relaxation, 3 runs (4 atoms): from 9 s (400 k-points, spin-polarised, 5 steps) to 21 s (2,160 k-points, spin-polarised, 5 steps) on 16 vCPUs (AMD EPYC), summing to 44 s.", "r²SCAN+D4 relaxation (4 atoms, 400 k-points, 4 steps): 14 s on 4 vCPUs (Intel Xeon).", "r²SCAN+D4 single point with band energies (4 atoms, 2,160 k-points, bands at 347 k-points, spin-polarised): 18 s on 16 vCPUs (Intel Xeon).", "Together these used 27 vCPU-minutes."]}}